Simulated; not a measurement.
{"formula": "TlPbSeI", "space_group": "R3m", "property": "effective masses", "method": {"name": "r²SCAN+rVV10 without spin–orbit coupling or phonons, as the bare bands' conductivity masses, averaged over each edge's carriers at 300 K", "program": "The DFT code and BoltzTraP2 26.3.1", "known_error": "Without spin–orbit coupling, masses in compounds of Tl, Pb, Bi, Po or At can be far off, and in our tests on two lead chalcogenides were about four times the measured ones or more."}, "notes": ["A carrier's mass is the harmonic mean over directions.", "The distance to the next band is the least at one k-point, among the states within 0.1 eV of the edge.", "Spin–orbit coupling on its heavy atoms can change the masses markedly.", "Coordinates of k are in the reciprocal axes of the conventional cell.", "The remaining notes are on the crystal's structure and ground state.", "Without spin–orbit coupling, the gap in r²SCAN+rVV10 of a compound of Pb, Bi or Po can be far wider than the real one, as it is in PbTe and Bi₂Te₃.", "With spin–orbit coupling a gap in r²SCAN+rVV10 is usually too narrow, so it needn't be nearer the real one than the gap without."], "structure": {"cell": {"a": 4.413, "c": 24.715}, "sites": [["Tl", "3a", 0, 0, 0], ["Pb", "3a", 0, 0, 0.1916], ["Se", "3a", 0, 0, 0.5869], ["I", "3a", 0, 0, 0.7675]], "relaxed_in": "r²SCAN+rVV10", "starting_structure": "a calculated one from the Alexandria database"}, "values": {"electron_mass_mₑ": 0.43, "electron_masses_by_direction_mₑ": {"in the ab plane": 0.36, "along c": 0.69}, "electron_density_of_states_mass_mₑ": 1.1, "effective_density_of_conduction_states_at_300_K_per_cm3": 2.9e+19, "conduction_bottom_at": "zone-boundary point k = (0.5, 0, 0.5)", "distance_to_the_next_conduction_band_eV": 1.54, "hole_mass_mₑ": 0.36, "hole_masses_by_direction_mₑ": {"in the ab plane": 0.34, "along c": 0.43}, "hole_density_of_states_mass_mₑ": 0.35, "effective_density_of_valence_states_at_300_K_per_cm3": 5.1e+18, "valence_top_at": "Γ", "distance_to_the_next_valence_band_eV": 1.41}, "ground_state": {"method": "r²SCAN+rVV10", "program": "dft", "energy_above_hull_meV_per_atom": 54, "magnetic_order": "none"}, "run_times": {"this_property": ["r²SCAN+rVV10 single point with band energies, 4 runs (4 atoms, 75 k-points): from 12 s (bands at 50 k-points) to 20 s (bands at 240 k-points) on 4 vCPUs (Intel Xeon), summing to 68 s.", "r²SCAN+rVV10 single point with band energies, 2 runs (4 atoms, 75 k-points, bands at 320 k-points): 8 to 11 s each on 16 vCPUs (Intel Xeon).", "BoltzTraP2, band interpolation and Boltzmann transport (4 atoms, 2 bands, 578 irreducible k-points): 21 s on 4 vCPUs (AMD EPYC).", "Together these used 11 vCPU-minutes."]}}